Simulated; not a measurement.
{"formula": "C18H48GeSi4", "space_group": "R3", "property": "refractive index and optical absorption", "method": {"name": "r²SCAN+rVV10 by independent particles, moved to HSE06's gap, without excitons, local fields, phonons or spin–orbit coupling", "program": "dft", "known_error": "In our tests on three crystals of molecules or rare-gas atoms the refractive index was 6 to 9% too high, partly because their relaxed cells are denser than the measured ones."}, "notes": ["The onsets rest on HSE06's gap, which is too narrow in such crystals, and leave out excitons, which lower a real edge and so take back much of that error, or reverse it. In our two tests, that gap lay 0.3 and 0.4 eV above the measured edge of absorption.", "The remaining notes are on the crystal's structure and ground state.", "In a crystal of molecules, the gap in r²SCAN+rVV10 was typically 35 to 45% narrower than by G₀W₀ in our tests."], "structure": {"cell": {"a": 14.235, "c": 10.662}, "sites": [["Ge", "3a", 0, 0, -0.0032], ["Si", "3a", 0, 0, 0.2219], ["Si", "9b", 0.1756, 0.1143, 0.908], ["C", "9b", 0.0038, 0.7493, 0.9772], ["C", "9b", 0.0775, 0.2247, 0.247], ["C", "9b", 0.121, 0.4028, 0.5939], ["C", "9b", 0.1372, 0.0224, 0.2763], ["C", "9b", 0.165, 0.0548, 0.4142], ["C", "9b", 0.1629, 0.1326, 0.7354], ["H", "9b", 0.0067, 0.1123, 0.4774], ["H", "9b", 0.0284, 0.2563, 0.8832], ["H", "9b", 0.0565, 0.8718, 0.718], ["H", "9b", 0.0324, 0.6932, 0.5933], ["H", "9b", 0.042, 0.4393, 0.94], ["H", "9b", 0.0358, 0.5746, 0.6342], ["H", "9b", 0.0871, 0.8514, 0.2989], ["H", "9b", 0.0983, 0.2332, 0.1476], ["H", "9b", 0.0788, 0.6819, 0.7431], ["H", "9b", 0.0939, 0.324, 0.5493], ["H", "9b", 0.0969, 0.3883, 0.6925], ["H", "9b", 0.1129, 0.0558, 0.6872], ["H", "9b", 0.1691, 0.1316, 0.4366], ["H", "9b", 0.1531, 0.4226, 0.1038], ["H", "9b", 0.1619, 0.7387, 0.3591], ["H", "9b", 0.1975, 0.0899, 0.2189]], "relaxed_in": "r²SCAN+rVV10", "starting_structure": "a measured one from the Crystallography Open Database"}, "values": {"refractive_index_at_long_wavelengths": 1.67, "electronic_permittivity": 2.8, "refractive_index_at_589_nm": 1.7, "birefringence_at_long_wavelengths": 0.001, "birefringence_at_589_nm": 0.001, "abbe_number": 38, "onset_of_direct_absorption_at_1_per_μm_eV": 5.9, "onset_above_band_gap_eV": 0.13, "onset_of_direct_absorption_at_10_per_μm_eV": 6.24, "direct_absorption_at_589_nm_per_μm": 0, "efficiency_of_an_ideal_solar_cell_0.5_μm_thick_by_direct_absorption_percent": 0.0}, "ground_state": {"method": "r²SCAN+rVV10", "program": "dft", "energy_above_hull_meV_per_atom": 61, "magnetic_order": "none"}, "notes_on_the_results": {"notes": ["Every transition is moved up by 0.78 eV, which makes the least direct gap 5.85 eV, as in HSE06. The band gap in HSE06 is 5.77 eV, and without phonons nothing is absorbed between the two.", "The transition across r²SCAN+rVV10's least direct gap, at Γ, is weak: its Kane energy 2|p|²/m is 0.63 eV, as a mean over polarisations (0.94 across c and 0.00 along c). That is summed over the 2 transitions within about 0.03 eV of the lowest. The first transition at that point whose mean Kane energy is 1 eV or more lies 0.87 eV higher.", "Some polarisation reaches 1 per μm at 5.87 eV, and at 5.97 eV all of them do, a spread of 0.09 eV. By axis, it is first reached at 5.87 eV across c and 5.97 eV along c.", "Up to 13 eV, the mean ε₂, smoothed by 0.1 eV, has peaks of 4.3 at 6.6 eV and 3.2 at 7.1 eV.", "The remaining notes are on the crystal's structure and ground state.", "Its volume ends 8% smaller than in the measured structure from which it began. The calculation leaves out thermal and zero-point expansion."]}, "run_times": {"this_property": ["HSE06 single point with band energies (71 atoms, 3×3×3 k-mesh, bands at 4 k-points): 2.0 min on 16 vCPUs (Intel Xeon).", "r²SCAN+rVV10 single point with independent-particle optics (71 atoms, 28 k-points, 235 bands, k·p interpolation between the k-points): 51 s on 16 vCPUs (Intel Xeon).", "r²SCAN+rVV10 single point with independent-particle optics (71 atoms, 28 k-points, 1 k-point for the optics, 110 empty bands): 23 s on 16 vCPUs (Intel Xeon).", "Together these used 53 vCPU-minutes."]}}